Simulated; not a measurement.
{"series": "Ru(chd)(CO)3* → Ru(cyclo[CH2CHCHCHCHCH])(CO)3* + H* (chd is 1,3-cyclohexadiene, C6H8) on RuAl(100)", "what_changes": "the layer that covers the face", "about": "These values are gathered from the members' own records, and the series may have further members that aren't given here. A pair of members is compared in the methods that have both. The methods disagree on it if two put it in opposite orders, each by more than any stated margin, and it's otherwise too close to tell if one is within that margin. Signs are counted likewise. A percentage is null where the mean size is within the margin. Agreement between methods doesn't show that they're right.", "quantities": [{"quantity": "the top above the free molecule, in eV", "methods_and_checks": ["Plane-wave PAW DFT. rev-vdW-DF2 made the structures and vibrations, from starts that learned potentials proposed, and r²SCAN+rVV10, optB88-vdW and RPBE are single points on those structures. optB88-vdW is close kin to rev-vdW-DF2, so their agreement shows little. RPBE has no dispersion, so it binds large fragments too weakly, to the slab and to each other. A star marks what is adsorbed. Energies are electronic, with no zero-point energy unless they say so. PET-MAD ran with D3 dispersion. A covered cell keeps its whole layer, and no barrier to getting through that is counted. Against 15 barriers of small molecules on Ru, Rh, Ir and NiAl, derived from measurements (three are those of functionals that match molecular beams, one of them RPBE), the mean absolute error was 0.41 eV (46% of the mean size) in rev-vdW-DF2, 0.50 (55%) in r²SCAN+rVV10, 0.35 (39%) in optB88-vdW and 0.16 (18%) in RPBE. On average rev-vdW-DF2 put the 7 from the gas 0.56 eV (77%) too low, the 5 splittings on the surface 0.29 eV (31%) too low and the 3 recombinations 0.28 eV (22%) too high. In rev-vdW-DF2, 29 differences between them of over 0.2 eV (0.87 on average) were 58% off, and 86% had the right sign. So rev-vdW-DF2 missed our pass mark (0.2 eV and 25%, with differences under 50% off and 85% right in sign). RPBE met it. Trends between faces are barely tested. No measured case had a halogen, a precursor or a large ligand, or was on Mo or a silicide. That check is of clean faces. Among spectators only two values were checked, water's binding among O on Ru and CO's barrier to burning among O on Rh (with 0.44 of a layer, against the measured 0.5), and the mean absolute error was 0.18 eV (20% of the mean size) in rev-vdW-DF2, 0.33 (37%) in r²SCAN+rVV10, 0.18 (21%) in optB88-vdW and 0.27 (30%) in RPBE. These are too few for a pass."], "members": [{"member": "none", "rev-vdW-DF2": -0.54, "r²SCAN+rVV10": -0.46, "optB88-vdW": -0.7, "RPBE": 0.99}, {"member": "chd*, 2 in the cell, or 1.2 a nm² (chd is 1,3-cyclohexadiene, C6H8)", "note": "Its own record lists doubts.", "rev-vdW-DF2": -0.15, "r²SCAN+rVV10": 0.09, "optB88-vdW": -0.43, "RPBE": 1.82}, {"member": "CH3CH(CH2)CH3*, 3 in the cell, or 1.9 a nm² (CH3CH(CH2)CH3 is isobutyl, C4H9)", "note": "Its own record lists doubts.", "rev-vdW-DF2": -0.52, "r²SCAN+rVV10": -0.41, "optB88-vdW": -0.81, "RPBE": 1.45}, {"member": "C2H5*, 7 in the cell, or 4.3 a nm²", "note": "In DFT a rough band between a minimum of the reactants and one of the products showed no saddle above both, so the top is the highest minimum on it. Its own record lists doubts.", "rev-vdW-DF2": 1.47, "r²SCAN+rVV10": 1.49, "optB88-vdW": 1.15, "RPBE": 4.36}, {"member": "CH3*, 10 in the cell, or 6.2 a nm²", "note": "Its own record lists doubts.", "rev-vdW-DF2": 1.64, "r²SCAN+rVV10": 1.44, "optB88-vdW": 1.54, "RPBE": 4.94}, {"member": "Al*, 24 in the cell, or 14.9 a nm²", "note": "Its own record lists doubts.", "rev-vdW-DF2": 0.62, "r²SCAN+rVV10": 0.49, "optB88-vdW": 0.4, "RPBE": 2.33}, {"member": "H*, 26 in the cell, or 16.1 a nm²", "note": "Its own record lists doubts.", "rev-vdW-DF2": -1.25, "r²SCAN+rVV10": -1.53, "optB88-vdW": -1.37, "RPBE": 0.84}, {"member": "Ru*, 36 in the cell, or 22.3 a nm²", "note": "Its own record lists doubts. ", "rev-vdW-DF2": -5.23, "r²SCAN+rVV10": -5.15, "optB88-vdW": -4.78, "RPBE": -1.86}], "agreement": {"margin": 0.05, "all methods but RPBE": {"on_each_member's_sign": {"agree": 7, "disagree": 1}, "on_each_pair's_order": {"agree": 26, "disagree": 0, "too_close_to_tell": 2}}, "all methods": {"on_each_member's_sign": {"agree": 4, "disagree": 4}, "on_each_pair's_order": {"agree": 26, "disagree": 1, "too_close_to_tell": 1}}, "r²SCAN+rVV10 against rev-vdW-DF2": {"on_each_member's_sign": {"agree": 7, "disagree": 1}, "on_each_pair's_order": {"agree": 26, "disagree": 0, "too_close_to_tell": 2}, "mean_difference": -0.01, "mean_absolute_difference_as_percent_of_the_mean_size": 10.0, "mean_absolute_difference_in_changes_between_members_as_percent_of_their_mean_size": 9.0}, "optB88-vdW against rev-vdW-DF2": {"on_each_member's_sign": {"agree": 8, "disagree": 0}, "on_each_pair's_order": {"agree": 27, "disagree": 0, "too_close_to_tell": 1}, "mean_difference": -0.13, "mean_absolute_difference_as_percent_of_the_mean_size": 17.0, "mean_absolute_difference_in_changes_between_members_as_percent_of_their_mean_size": 10.5}, "RPBE against rev-vdW-DF2": {"on_each_member's_sign": {"agree": 4, "disagree": 4}, "on_each_pair's_order": {"agree": 27, "disagree": 0, "too_close_to_tell": 1}, "mean_difference": 2.35, "mean_absolute_difference_as_percent_of_the_mean_size": 164.9, "mean_absolute_difference_in_changes_between_members_as_percent_of_their_mean_size": 36.2}}}]}